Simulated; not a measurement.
{"formula": "ZrNb3S6", "space_group": "P6_322", "property": "band gap", "method": {"name": "HSE06, without phonons or spin–orbit coupling", "program": "dft", "known_error": "We have no test on such magnets, and in our tests on 44 magnetic insulators of 3d metals HSE06 missed the measured gap by 0.7 eV on average."}, "notes": ["The least direct gap is taken within one spin.", "HSE06's band edges were sought on its k-mesh, at points where the ground state's bands lie at or near their edges, and where its own levels pointed to a narrower gap. So a place that symmetry doesn't fix is usually taken from those bands, and is only rough.", "Coordinates of k are in the reciprocal axes of the conventional cell.", "The remaining notes are on the crystal's structure and ground state.", "r²SCAN can give a metal moments that are too large, or that the real one lacks, and can choose the wrong order."], "caution": "The crystal's structure or ground state is in some doubt; see the notes after the results.", "values": {"band_gap_eV": 0.33, "gap_type": "indirect", "valence_top_at": "near k = (0.2, 0, 0)", "conduction_bottom_at": "M", "least_direct_gap_eV": 0.55, "least_direct_gap_at": "near k = (0.4, 0, 0)", "sizes_of_the_largest_moments_within_atomic_spheres_μB": {"Zr": 0.47}}, "structure": {"cell": {"a": 5.808, "c": 13.135}, "sites": [["Zr", "2c", "1/3", "2/3", 0.25], ["Nb", "2a", 0, 0, 0], ["Nb", "4f", "1/3", "2/3", 0.5012], ["S", "12i", 0.0007, 0.3323, 0.88]], "relaxed_in": "r²SCAN", "starting_structure": "a calculated one from the Open Quantum Materials Database"}, "ground_state": {"method": "r²SCAN", "program": "dft", "energy_above_hull_meV_per_atom": 7, "band_gap_eV": 0.0, "magnetic_order": "ferromagnetic", "kind_of_order_is_decided_in_this_method": false}, "notes_on_the_results": {"notes": ["Both edges belong to the majority spin.", "The remaining notes are on the crystal's structure and ground state.", "The magnetic order is undecided, since the lowest states are too close to rank with confidence.", "The ground state's bands, in r²SCAN, touch or overlap only slightly, and that functional can close a real gap."]}, "run_times": {"this_property": ["HSE06 single point with band energies, 3 runs (20 atoms, 50 k-points, bands at 9 k-points, spin-polarised): 87 s to 1.8 min each on 32 vCPUs (AMD EPYC), summing to 5.0 min.", "PBEsol+U single point, 6 runs (20 atoms, 12 k-points, spin-polarised): 21 to 28 s each on 4 vCPUs (AMD EPYC), summing to 2.5 min.", "PBEsol+U search for the lowest filling of the orbitals (20 atoms, 12 k-points, spin-polarised, light settings): 55 s on 4 vCPUs (AMD EPYC).", "Together these used 2.9 vCPU-hours."]}}